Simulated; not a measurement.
{"formula": "ErPO4", "space_group": "I4_1/amd", "property": "the electronic and static permittivities, Born charges and optical vibrations at Γ", "method": {"name": "the dielectric response, starting from the crystal as relaxed in HSEsol", "program": "our DFT code", "run_in": "HSEsol", "as_run": ["Our DFT code calculated the response to a field and the vibrations at Γ by perturbation theory in HSEsol, for the relaxed crystal."], "by_quantity": ["birefringence: HSEsol, of the electrons alone, at long wavelengths; in size", "refractive index: HSEsol, of the electrons alone, at long wavelengths"], "in_general": "Perturbation theory gives the electronic permittivity and, except in most magnets, the Born charges. Where it can't take the ground state's functional, another stands in. Harmonic vibrations give the ions' part. Against measurements, r²SCAN's electronic permittivity was typically 5% off (HSE06's 2%), at worst 31% high or 66% low, and the top frequency 3%. Across 120 crystals, r²SCAN's static permittivity was typically 4% off below 20, and 21% above. Our DFT code gives the electrons' response and force constants. A repeat uses VASP. Our own scripts take slopes where runs give only forces or Berry phases, impose symmetry and sum rules, find the modes, and apply Gonze and Lee's formulas.", "caveats": ["Our PAW files hold the 4f electrons of Er in the core, as those of a trivalent ion, so its 4f moments and levels are left out unless a method treats that shell by name."]}, "notes": ["Our DFT code calculated the response to a field and the vibrations at Γ by perturbation theory in HSEsol, for the relaxed crystal."], "values": {"electronic_permittivity": 3.06, "static_permittivity": 8.2, "refractive_index": 1.749, "birefringence": 0.092, "lowest_optical_vibration_at_Γ_in_cm⁻¹": 121, "highest_vibration_at_Γ_without_the_longitudinal_shift_in_cm⁻¹": 1098, "highest_vibration_at_Γ_with_the_longitudinal_shift_in_cm⁻¹": 1225}, "structure": {"origin_choice": 2, "cell": {"a": 6.791, "c": 5.925}, "sites": [["Er", "4a", 0, 0.75, 0.125], ["P", "4b", 0, 0.25, 0.375], ["O", "16h", 0, 0.074, 0.2132]], "relaxed_in": "HSEsol", "starting_structure": "a measured one from the Crystallography Open Database"}, "notes_on_the_results": {"notes": ["Electronic permittivity ε∞, with the ions held: 2.95 in the plane of a and b and 3.28 along c, with a mean of 3.06. Well below the gap and above the vibrations, the mean gives a refractive index of 1.749, and the birefringence is 0.092, with the higher index for a field along c.", "Born charges in e, as means over directions: Er +3.89, P +3.74 (principal values +3.42, +3.42 and +4.38), O −1.91 (principal values −2.87, −1.79 and −1.05).", "Static permittivity, with the ions free and the cell held: 7.78 in the plane of a and b and 8.91 along c, with a mean of 8.16. Of the 5.10 that the ions add to the mean, 2.39 comes from the vibration at 207 cm⁻¹ (kinetic energy 49% O, 34% Er and 17% P), 1.50 from that at 275 cm⁻¹ (55% O, 35% Er and 10% P) and 0.50 from that at 1023 cm⁻¹ (59% O and 41% P). The polar vibrations' mean frequency, weighted by what each adds and taken over inverse squares, is 255 cm⁻¹.", "Optical vibrations at Γ, without the longitudinal shift, run from 121 to 1098 cm⁻¹, and number 33. The lowest one's kinetic energy is 100% O, and the highest one's 60% O and 40% P. With the field that a long polar wave brings, the highest frequency in any direction is 1225 cm⁻¹, and that vibration's kinetic energy is 53% O and 47% P."]}, "run_times": {"this_calculation": ["Our DFT code, HSEsol DFPT Γ-point phonons with their ground state (12 atoms, 4×4×4 k-mesh): 7.8 min on 16 vCPUs (Intel Xeon).", "Our DFT code, HSEsol single point (12 atoms, 3×3×3 k-mesh): 8 s on 16 vCPUs (AMD EPYC).", "Our DFT code, HSEsol DFPT permittivity and Born charges with their ground state (12 atoms, 3×3×3 k-mesh, 4×4×4 k-mesh for the field's response in a reduced basis, 8×8×8 k-mesh for the sum of the electric susceptibility, 3×3×3 k-mesh for the exact exchange in that response): 8.7 min on 16 vCPUs (Intel Xeon).", "Together these used 4.4 vCPU-hours."]}}